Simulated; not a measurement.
{"formula": "AgMnScCl6", "space_group": "P-31c", "property": "effective masses", "method": {"name": "r²SCAN+U without spin–orbit coupling or phonons, as the bare bands' conductivity masses, averaged over each edge's carriers at 300 K", "program": "The DFT code and BoltzTraP2 26.3.1", "known_error": "We have no test on magnets, whose masses depend strongly on the functional and the U."}, "notes": ["A carrier's mass is the harmonic mean over directions.", "The distance to the next band is the least at one k-point, among the states within 0.1 eV of the edge.", "The moments are held in their order, which a real crystal may have lost at 300 K. Another order, even of nearly the same energy, can halve or double a heavy mass.", "These masses can depend strongly on the U, and with the same U two codes differed by a quarter in one of our tests. Real carriers in such a crystal may hop as small polarons, which are left out.", "Coordinates of k are in the reciprocal axes of the conventional cell.", "The remaining notes are on the crystal's structure and ground state.", "In our tests on five chlorides and bromides, the gap in r²SCAN with a U was up to 1.5 eV too narrow.", "r²SCAN+U can choose the wrong magnetic order, or give one to a crystal that really has none."], "structure": {"cell": {"a": 6.434, "c": 11.98}, "sites": [["Ag", "2b", 0, 0, 0], ["Mn", "2c", "1/3", "2/3", 0.25], ["Sc", "2d", "2/3", "1/3", 0.25], ["Cl", "12i", 0.0055, 0.3567, 0.6316]], "relaxed_in": "r²SCAN+U (U = 1.7 eV on Mn)", "starting_structure": "a calculated one from the Alexandria database"}, "values": {"electron_mass_mₑ": 2.8, "electron_masses_by_direction_mₑ": {"in the ab plane": 3.1, "along c": 2.3}, "electron_density_of_states_mass_mₑ": 4.0, "effective_density_of_conduction_states_at_300_K_per_cm3": 2e+20, "conduction_bottom_at": "near k = (0.33, 0.33, 0.37)", "distance_to_the_next_conduction_band_of_its_spin_eV": 0.06, "hole_mass_mₑ": 2.7, "hole_masses_by_direction_mₑ": {"in the ab plane": 2.7, "along c": 2.8}, "hole_density_of_states_mass_mₑ": 3.2, "effective_density_of_valence_states_at_300_K_per_cm3": 1.4e+20, "valence_top_at": "near k = (0.33, 0.33, 0.37)", "distance_to_the_next_valence_band_of_its_spin_eV": 0.0}, "ground_state": {"method": "r²SCAN+U", "program": "dft", "energy_above_hull_meV_per_atom": 3, "magnetic_order": "antiferromagnetic"}, "run_times": {"this_property": ["r²SCAN+U single point with band energies, 6 runs (18 atoms, 144 k-points, spin-polarised): from 20 s (bands at 2 k-points) to 3.7 min (bands at 139 k-points) on 16 vCPUs (Intel Xeon), summing to 11 min.", "BoltzTraP2, band interpolation and Boltzmann transport (18 atoms, 20 bands, 158 irreducible k-points): 6 s on 4 vCPUs (Intel Xeon).", "Together these used 3.0 vCPU-hours."]}}